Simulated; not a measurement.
{"material": "Cd₀.₆₈₇₅Mg₀.₃₁₂₅Te/In₀.₉₃₇₅Ga₀.₀₆₂₅Sb on Cd₀.₆₈₇₅Mg₀.₃₁₂₅Te(110)", "family": "junctions between semiconductors of different families", "design": {"substrate": "Cd0.6875Mg0.3125Te", "face": "110", "first": "Cd0.6875Mg0.3125Te", "second": "In0.9375Ga0.0625Sb"}, "junction": "Cd₀.₆₈₇₅Mg₀.₃₁₂₅Te/In₀.₉₃₇₅Ga₀.₀₆₂₅Sb on Cd₀.₆₈₇₅Mg₀.₃₁₂₅Te(110)", "substrate": "Cd0.6875Mg0.3125Te", "face": "110", "method": "VASP. Each layer is strained to the substrate's lattice and relaxed in r²SCAN+rVV10. Its band edges are HSE06's, plus the shift that spin–orbit coupling gives the valence edge in r²SCAN. A superlattice of the two, relaxed in r²SCAN, lines them up. An alloy's conduction edge is the centre of its lowest unfolded valley. Its valence edge comes from the centre of its cell's three top levels, split again by the standard three-band formula, with its parents' calculated splitting under this strain and the cell's own strength of spin–orbit coupling.", "check_against_measurements": {"summary": "Against 14 measured junctions between families, the barrier for holes missed by 0.38 eV on average and by up to 0.75. Ten have germanium or its tin alloy as one side, six of them from one laboratory, and all ten steps came out too large in size. Only two join a III–V to a II–VI, and both came out about 0.2 eV too small. The other two, with silicon and copper chloride, came out 0.6 eV too small, and silicon-rich layers were left out of these rules after that was seen. Ten were measured on (001), where the offset depends on the interface's make-up, and all were calculated on (110). Barriers for electrons missed by 0.34 on average, their changes were no better than predicting none, and the gaps weren't scored.", "properties": {"barrier for holes": {"bar": "missed, with values 0.38 eV off on average against a bar of 0.34, though its error in a change is 0.17 where predicting no change has 0.49", "least_change_taken_as_resolved": "0.65 eV"}}, "failed": {"barrier for electrons": "an error in a change of 0.34 eV, against a bar of 0.17 and 0.33 for predicting no change"}}, "limits": "The atoms are at rest and the interfaces abrupt. Each layer is taken as coherent and uniform, whether or not it could be grown so. This method's gaps are mostly too small, by up to about 0.3 eV in cubic III–V compounds, 0.5 in cubic II–VI ones and 0.9 in ZnO, so it can close a narrow gap that is really open. Real interfaces between families mix and dope each other, which is left out. Against the centre of the top levels in cells of 256 atoms, in r²SCAN without spin–orbit coupling, an alloy's valence edge was mostly within 0.04 eV, but up to 0.12 too low in alloys of very unlike anions, whose highest, partly localised level lay up to 0.18 above it. The small cell also mixes the valleys, so the conduction edge can lie 0.3 eV above the cell's lowest level, and is then uncertain by about 0.1.", "definition": "A barrier is the step in energy that a carrier meets in passing from the first layer into the second, as the mean of the superlattice's two interfaces. For electrons it is the second layer's conduction edge less the first's, and for holes the first layer's valence edge less the second's.", "barriers_eV": {"HSE06": {"electrons": -0.741, "holes": -0.978}, "HSE06 with spin–orbit coupling": {"electrons": -0.741, "holes": -0.945}}, "alignment_as_calculated": "of type I, with both carriers in the second layer", "first_layer": {"material": "Cd0.6875Mg0.3125Te", "cell": "one special quasirandom structure of 32 atoms", "unstrained_a_by_Vegards_law_A": 6.504, "mean_strain_in_plane_percent": 0.0, "strain_along_growth_axis_percent": -0.03, "mean_tensile_stress_in_plane_GPa": 0.0, "mean_bond_lengths_A": {"Cd–Te": 2.828, "Mg–Te": 2.791}, "band_gap_eV": {"HSE06": 2.003, "HSE06 with spin–orbit coupling": 1.743}, "HSE06_valleys_above_conduction_edge_eV": {"Γ": [0.0], "L": [0.94, 0.94, 0.96, 0.94], "X": [1.34, 1.34, 1.33], "Δ": [1.41, 1.41, 1.41]}, "splitting_of_top_two_valence_bands_from_its_parents_under_this_strain_eV": 0.0, "small_cells_own_highest_level_above_the_valence_edge_eV": 0.008, "structure_before_relaxing": {"cell_A": [[9.198, 0.0, 0.0], [0.0, 13.008, 0.0], [0.0, 0.0, 9.198]], "symbols": ["Cd", "Te", "Cd", "Te", "Mg", "Te", "Cd", "Te", "Cd", "Te", "Cd", "Te", "Cd", "Te", "Mg", "Te", "Cd", "Te", "Cd", "Te", "Cd", "Te", "Cd", "Te", "Cd", "Te", "Mg", "Te", "Mg", "Te", "Mg", "Te"], "positions_A": [[0.0, 0.0, 1.15], [0.0, 1.626, 3.449], [2.3, 3.252, 3.449], [2.3, 4.878, 1.15], [0.0, 0.0, 5.749], [0.0, 1.626, 8.048], [2.3, 3.252, 8.048], [2.3, 4.878, 5.749], [0.0, 6.504, 1.15], [0.0, 8.13, 3.449], [2.3, 9.756, 3.449], [2.3, 11.382, 1.15], [0.0, 6.504, 5.749], [0.0, 8.13, 8.048], [2.3, 9.756, 8.048], [2.3, 11.382, 5.749], [4.599, 0.0, 1.15], [4.599, 1.626, 3.449], [6.899, 3.252, 3.449], [6.899, 4.878, 1.15], [4.599, 0.0, 5.749], [4.599, 1.626, 8.048], [6.899, 3.252, 8.048], [6.899, 4.878, 5.749], [4.599, 6.504, 1.15], [4.599, 8.13, 3.449], [6.899, 9.756, 3.449], [6.899, 11.382, 1.15], [4.599, 6.504, 5.749], [4.599, 8.13, 8.048], [6.899, 9.756, 8.048], [6.899, 11.382, 5.749]]}, "structure_after_relaxing": {"cell_A": [[9.198, 0.0, 0.0], [0.0, 13.008, 0.0], [0.0, 0.0, 9.195]], "symbols": ["Cd", "Te", "Cd", "Te", "Mg", "Te", "Cd", "Te", "Cd", "Te", "Cd", "Te", "Cd", "Te", "Mg", "Te", "Cd", "Te", "Cd", "Te", "Cd", "Te", "Cd", "Te", "Cd", "Te", "Mg", "Te", "Mg", "Te", "Mg", "Te"], "positions_A": [[-0.008, -0.01, 1.149], [-0.002, 1.601, 3.473], [2.292, 3.252, 3.452], [2.299, 4.886, 1.147], [-0.0, -0.012, 5.747], [-0.002, 1.603, 8.02], [2.293, 3.251, 8.038], [2.321, 4.906, 5.746], [-0.001, 6.522, 1.141], [-0.026, 8.154, 3.449], [2.305, 9.756, 3.459], [2.298, 11.355, 1.127], [-0.003, 6.515, 5.755], [-0.001, 8.18, 8.045], [2.305, 9.751, 8.042], [2.275, 11.382, 5.777], [4.605, -0.02, 1.15], [4.598, 1.616, 3.45], [6.902, 3.253, 3.452], [6.897, 4.883, 1.146], [4.612, -0.029, 5.748], [4.6, 1.618, 8.045], [6.904, 3.252, 8.038], [6.873, 4.904, 5.747], [4.598, 6.533, 1.139], [4.625, 8.134, 3.477], [6.893, 9.76, 3.455], [6.898, 11.331, 1.151], [4.598, 6.515, 5.751], [4.599, 8.159, 8.011], [6.893, 9.756, 8.043], [6.934, 11.355, 5.749]]}}, "second_layer": {"material": "In0.9375Ga0.0625Sb", "cell": "one special quasirandom structure of 32 atoms", "unstrained_a_by_Vegards_law_A": 6.501, "mean_strain_in_plane_percent": 0.05, "strain_along_growth_axis_percent": -0.05, "mean_tensile_stress_in_plane_GPa": 0.0, "mean_bond_lengths_A": {"Ga–Sb": 2.69, "In–Sb": 2.824}, "band_gap_eV": {"HSE06": 0.284, "HSE06 with spin–orbit coupling": 0.057}, "HSE06_valleys_above_conduction_edge_eV": {"Γ": [0.0], "L": [0.74, 0.74, 0.75, 0.75], "Δ": [1.42, 1.42, 1.4], "X": [1.53, 1.53, 1.5]}, "splitting_of_top_two_valence_bands_from_its_parents_under_this_strain_eV": 0.004, "small_cells_own_highest_level_above_the_valence_edge_eV": 0.001, "structure_before_relaxing": {"cell_A": [[9.198, 0.0, 0.0], [0.0, 13.008, 0.0], [0.0, 0.0, 9.191]], "symbols": ["In", "Sb", "In", "Sb", "In", "Sb", "In", "Sb", "In", "Sb", "In", "Sb", "In", "Sb", "In", "Sb", "In", "Sb", "In", "Sb", "In", "Sb", "In", "Sb", "In", "Sb", "In", "Sb", "In", "Sb", "Ga", "Sb"], "positions_A": [[0.0, 0.0, 1.149], [0.0, 1.626, 3.447], [2.3, 3.252, 3.447], [2.3, 4.878, 1.149], [0.0, 0.0, 5.745], [0.0, 1.626, 8.042], [2.3, 3.252, 8.042], [2.3, 4.878, 5.745], [0.0, 6.504, 1.149], [0.0, 8.13, 3.447], [2.3, 9.756, 3.447], [2.3, 11.382, 1.149], [0.0, 6.504, 5.745], [0.0, 8.13, 8.042], [2.3, 9.756, 8.042], [2.3, 11.382, 5.745], [4.599, 0.0, 1.149], [4.599, 1.626, 3.447], [6.899, 3.252, 3.447], [6.899, 4.878, 1.149], [4.599, 0.0, 5.745], [4.599, 1.626, 8.042], [6.899, 3.252, 8.042], [6.899, 4.878, 5.745], [4.599, 6.504, 1.149], [4.599, 8.13, 3.447], [6.899, 9.756, 3.447], [6.899, 11.382, 1.149], [4.599, 6.504, 5.745], [4.599, 8.13, 8.042], [6.899, 9.756, 8.042], [6.899, 11.382, 5.745]]}, "structure_after_relaxing": {"cell_A": [[9.198, 0.0, 0.0], [0.0, 13.008, 0.0], [0.0, 0.0, 9.19]], "symbols": ["In", "Sb", "In", "Sb", "In", "Sb", "In", "Sb", "In", "Sb", "In", "Sb", "In", "Sb", "In", "Sb", "In", "Sb", "In", "Sb", "In", "Sb", "In", "Sb", "In", "Sb", "In", "Sb", "In", "Sb", "Ga", "Sb"], "positions_A": [[-0.021, -0.028, 1.132], [-0.01, 1.598, 3.446], [2.3, 3.252, 3.446], [2.3, 4.907, 1.138], [-0.021, -0.028, 5.761], [0.001, 1.627, 8.041], [2.3, 3.258, 8.041], [2.3, 4.907, 5.754], [-0.017, 6.531, 1.128], [-0.001, 8.131, 3.446], [2.3, 9.755, 3.446], [2.3, 11.382, 1.148], [-0.017, 6.531, 5.765], [-0.095, 8.214, 8.041], [2.3, 9.752, 8.041], [2.3, 11.382, 5.744], [4.62, -0.028, 1.132], [4.609, 1.598, 3.446], [6.899, 3.245, 3.446], [6.899, 4.878, 1.149], [4.62, -0.028, 5.761], [4.598, 1.627, 8.041], [6.899, 3.251, 8.041], [6.899, 4.878, 5.743], [4.616, 6.531, 1.128], [4.6, 8.131, 3.446], [6.899, 9.759, 3.446], [6.899, 11.299, 1.054], [4.616, 6.531, 5.765], [4.694, 8.214, 8.041], [6.899, 9.756, 8.041], [6.899, 11.299, 5.838]]}}, "superlattice_before_relaxing": {"cell_A": [[9.198, 0.0, 0.0], [0.0, 13.008, 0.0], [0.0, 0.0, 36.769]], "symbols": ["Cd", "Te", "Cd", "Te", "Mg", "Te", "Cd", "Te", "Cd", "Te", "Cd", "Te", "Cd", "Te", "Mg", "Te", "Cd", "Te", "Cd", "Te", "Cd", "Te", "Cd", "Te", "Cd", "Te", "Mg", "Te", "Mg", "Te", "Mg", "Te", "Cd", "Te", "Cd", "Te", "Mg", "Te", "Cd", "Te", "Cd", "Te", "Cd", "Te", "Cd", "Te", "Mg", "Te", "Cd", "Te", "Cd", "Te", "Cd", "Te", "Cd", "Te", "Cd", "Te", "Mg", "Te", "Mg", "Te", "Mg", "Te", "In", "Sb", "In", "Sb", "In", "Sb", "In", "Sb", "In", "Sb", "In", "Sb", "In", "Sb", "In", "Sb", "In", "Sb", "In", "Sb", "In", "Sb", "In", "Sb", "In", "Sb", "In", "Sb", "In", "Sb", "Ga", "Sb", "In", "Sb", "In", "Sb", "In", "Sb", "In", "Sb", "In", "Sb", "In", "Sb", "In", "Sb", "In", "Sb", "In", "Sb", "In", "Sb", "In", "Sb", "In", "Sb", "In", "Sb", "In", "Sb", "In", "Sb", "Ga", "Sb"], "positions_A": [[9.19, 12.998, 1.149], [9.196, 1.601, 3.473], [2.292, 3.252, 3.452], [2.299, 4.886, 1.147], [9.198, 12.996, 5.747], [9.196, 1.603, 8.02], [2.293, 3.251, 8.038], [2.321, 4.906, 5.746], [9.197, 6.522, 1.141], [9.172, 8.154, 3.449], [2.305, 9.756, 3.459], [2.298, 11.355, 1.127], [9.195, 6.515, 5.755], [9.197, 8.18, 8.045], [2.305, 9.751, 8.042], [2.275, 11.382, 5.777], [4.605, 12.988, 1.15], [4.598, 1.616, 3.45], [6.902, 3.253, 3.452], [6.897, 4.883, 1.146], [4.612, 12.979, 5.748], [4.6, 1.618, 8.045], [6.904, 3.252, 8.038], [6.873, 4.904, 5.747], [4.598, 6.533, 1.139], [4.625, 8.134, 3.477], [6.893, 9.76, 3.455], [6.898, 11.331, 1.151], [4.598, 6.515, 5.751], [4.599, 8.159, 8.011], [6.893, 9.756, 8.043], [6.934, 11.355, 5.749], [9.19, 12.998, 10.344], [9.196, 1.601, 12.668], [2.292, 3.252, 12.647], [2.299, 4.886, 10.342], [9.198, 12.996, 14.942], [9.196, 1.603, 17.215], [2.293, 3.251, 17.233], [2.321, 4.906, 14.941], [9.197, 6.522, 10.336], [9.172, 8.154, 12.644], [2.305, 9.756, 12.654], [2.298, 11.355, 10.322], [9.195, 6.515, 14.949], [9.197, 8.18, 17.24], [2.305, 9.751, 17.236], [2.275, 11.382, 14.972], [4.605, 12.988, 10.345], [4.598, 1.616, 12.645], [6.902, 3.253, 12.647], [6.897, 4.883, 10.34], [4.612, 12.979, 14.943], [4.6, 1.618, 17.239], [6.904, 3.252, 17.232], [6.873, 4.904, 14.942], [4.598, 6.533, 10.334], [4.625, 8.134, 12.672], [6.893, 9.76, 12.65], [6.898, 11.331, 10.346], [4.598, 6.515, 14.946], [4.599, 8.159, 17.206], [6.893, 9.756, 17.238], [6.934, 11.355, 14.944], [9.177, 12.98, 19.521], [9.188, 1.598, 21.836], [2.3, 3.252, 21.836], [2.3, 4.907, 19.528], [9.177, 12.98, 24.15], [0.001, 1.627, 26.431], [2.3, 3.258, 26.431], [2.3, 4.907, 24.144], [9.181, 6.531, 19.517], [9.197, 8.131, 21.836], [2.3, 9.755, 21.836], [2.3, 11.382, 19.538], [9.181, 6.531, 24.154], [9.103, 8.214, 26.431], [2.3, 9.752, 26.431], [2.3, 11.382, 24.134], [4.62, 12.98, 19.521], [4.609, 1.598, 21.836], [6.899, 3.245, 21.836], [6.899, 4.878, 19.539], [4.62, 12.98, 24.15], [4.598, 1.627, 26.431], [6.899, 3.251, 26.431], [6.899, 4.878, 24.132], [4.616, 6.531, 19.517], [4.6, 8.131, 21.836], [6.899, 9.759, 21.836], [6.899, 11.299, 19.444], [4.616, 6.531, 24.154], [4.694, 8.214, 26.431], [6.899, 9.756, 26.431], [6.899, 11.299, 24.228], [9.177, 12.98, 28.711], [9.188, 1.598, 31.025], [2.3, 3.252, 31.025], [2.3, 4.907, 28.718], [9.177, 12.98, 33.34], [0.001, 1.627, 35.62], [2.3, 3.258, 35.62], [2.3, 4.907, 33.333], [9.181, 6.531, 28.707], [9.197, 8.131, 31.025], [2.3, 9.755, 31.025], [2.3, 11.382, 28.727], [9.181, 6.531, 33.344], [9.103, 8.214, 35.62], [2.3, 9.752, 35.62], [2.3, 11.382, 33.323], [4.62, 12.98, 28.711], [4.609, 1.598, 31.025], [6.899, 3.245, 31.025], [6.899, 4.878, 28.729], [4.62, 12.98, 33.34], [4.598, 1.627, 35.62], [6.899, 3.251, 35.62], [6.899, 4.878, 33.322], [4.616, 6.531, 28.707], [4.6, 8.131, 31.025], [6.899, 9.759, 31.025], [6.899, 11.299, 28.634], [4.616, 6.531, 33.344], [4.694, 8.214, 35.62], [6.899, 9.756, 35.62], [6.899, 11.299, 33.417]]}, "superlattice_after_relaxing": {"cell_A": [[9.198, 0.0, 0.0], [0.0, 13.008, 0.0], [0.0, 0.0, 36.769]], "symbols": ["Cd", "Te", "Cd", "Te", "Mg", "Te", "Cd", "Te", "Cd", "Te", "Cd", "Te", "Cd", "Te", "Mg", "Te", "Cd", "Te", "Cd", "Te", "Cd", "Te", "Cd", "Te", "Cd", "Te", "Mg", "Te", "Mg", "Te", "Mg", "Te", "Cd", "Te", "Cd", "Te", "Mg", "Te", "Cd", "Te", "Cd", "Te", "Cd", "Te", "Cd", "Te", "Mg", "Te", "Cd", "Te", "Cd", "Te", "Cd", "Te", "Cd", "Te", "Cd", "Te", "Mg", "Te", "Mg", "Te", "Mg", "Te", "In", "Sb", "In", "Sb", "In", "Sb", "In", "Sb", "In", "Sb", "In", "Sb", "In", "Sb", "In", "Sb", "In", "Sb", "In", "Sb", "In", "Sb", "In", "Sb", "In", "Sb", "In", "Sb", "In", "Sb", "Ga", "Sb", "In", "Sb", "In", "Sb", "In", "Sb", "In", "Sb", "In", "Sb", "In", "Sb", "In", "Sb", "In", "Sb", "In", "Sb", "In", "Sb", "In", "Sb", "In", "Sb", "In", "Sb", "In", "Sb", "In", "Sb", "Ga", "Sb"], "positions_A": [[9.166, 12.965, 1.103], [9.196, 1.505, 3.492], [2.294, 3.164, 3.436], [2.301, 4.882, 1.156], [9.19, 12.912, 5.758], [9.196, 1.528, 8.018], [2.293, 3.181, 8.024], [2.325, 4.834, 5.728], [9.175, 6.546, 1.079], [9.163, 8.078, 3.466], [2.305, 9.658, 3.486], [2.3, 11.32, 1.185], [9.195, 6.442, 5.765], [9.195, 8.12, 8.046], [2.308, 9.673, 8.035], [2.269, 11.31, 5.786], [4.632, 12.956, 1.086], [4.601, 1.52, 3.451], [6.904, 3.155, 3.469], [6.899, 4.83, 1.178], [4.609, 12.904, 5.758], [4.602, 1.548, 8.049], [6.906, 3.181, 8.031], [6.868, 4.836, 5.744], [4.624, 6.555, 1.097], [4.633, 8.057, 3.513], [6.889, 9.676, 3.415], [6.9, 11.207, 1.049], [4.597, 6.443, 5.77], [4.603, 8.095, 8.014], [6.892, 9.69, 8.006], [6.932, 11.278, 5.705], [9.19, 12.922, 10.341], [9.197, 1.517, 12.673], [2.292, 3.174, 12.627], [2.299, 4.819, 10.329], [9.19, 12.901, 14.934], [9.197, 1.536, 17.194], [2.291, 3.232, 17.282], [2.326, 4.821, 14.923], [9.196, 6.459, 10.334], [9.164, 8.085, 12.647], [2.304, 9.677, 12.627], [2.3, 11.28, 10.304], [9.194, 6.416, 14.931], [9.196, 8.102, 17.234], [2.308, 9.69, 17.213], [2.268, 11.297, 14.944], [4.608, 12.914, 10.344], [4.599, 1.534, 12.65], [6.904, 3.172, 12.628], [6.9, 4.814, 10.332], [4.61, 12.888, 14.944], [4.601, 1.558, 17.232], [6.908, 3.232, 17.276], [6.866, 4.817, 14.921], [4.602, 6.466, 10.335], [4.63, 8.064, 12.676], [6.889, 9.691, 12.623], [6.899, 11.25, 10.318], [4.598, 6.422, 14.925], [4.602, 8.077, 17.193], [6.891, 9.705, 17.232], [6.933, 11.265, 14.918], [9.201, 12.977, 19.618], [9.195, 1.702, 21.842], [2.299, 3.35, 21.872], [2.298, 4.89, 19.511], [9.178, 13.062, 24.146], [0.002, 1.709, 26.43], [2.299, 3.343, 26.447], [2.299, 5.003, 24.17], [9.201, 6.5, 19.632], [9.199, 8.237, 21.84], [2.3, 9.874, 21.802], [2.302, 11.378, 19.433], [9.179, 6.622, 24.152], [9.103, 8.298, 26.434], [2.3, 9.836, 26.434], [2.3, 11.461, 24.131], [4.596, 12.979, 19.632], [4.602, 1.704, 21.853], [6.899, 3.343, 21.83], [6.901, 4.902, 19.492], [4.619, 13.062, 24.152], [4.597, 1.71, 26.434], [6.899, 3.334, 26.438], [6.899, 4.962, 24.138], [4.597, 6.496, 19.619], [4.598, 8.234, 21.829], [6.898, 9.87, 21.859], [6.897, 11.379, 19.484], [4.619, 6.621, 24.145], [4.694, 8.296, 26.43], [6.898, 9.837, 26.45], [6.898, 11.382, 24.258], [9.178, 13.062, 28.712], [9.188, 1.681, 31.028], [2.299, 3.333, 31.042], [2.299, 4.988, 28.735], [9.178, 13.087, 33.358], [0.001, 1.658, 35.681], [2.3, 3.261, 35.556], [2.299, 4.998, 33.345], [9.181, 6.611, 28.706], [9.199, 8.212, 31.024], [2.3, 9.841, 31.042], [2.3, 11.462, 28.736], [9.182, 6.625, 33.348], [9.1, 8.249, 35.646], [2.3, 9.754, 35.55], [2.3, 11.485, 33.336], [4.619, 13.061, 28.713], [4.609, 1.682, 31.026], [6.899, 3.327, 31.039], [6.899, 4.959, 28.739], [4.619, 13.087, 33.353], [4.599, 1.66, 35.673], [6.899, 3.253, 35.556], [6.899, 4.972, 33.333], [4.616, 6.611, 28.706], [4.598, 8.211, 31.027], [6.899, 9.837, 31.036], [6.898, 11.381, 28.65], [4.615, 6.624, 33.354], [4.697, 8.249, 35.655], [6.899, 9.756, 35.517], [6.898, 11.402, 33.41]]}, "run_times": ["r²SCAN+rVV10 relaxation of a strained layer in VASP, 2 runs (32 atoms): 1,398 to 2,279 s each on 16 vCPUs (AMD EPYC).", "r²SCAN and HSE06 levels of a strained layer in VASP, 2 runs (32 atoms): 2,451 to 3,142 s each on 16 vCPUs (Intel Xeon).", "r²SCAN levels of a strained layer, without and with spin–orbit coupling, in VASP, 2 runs (32 atoms): 864 to 1,390 s each on 16 vCPUs (AMD EPYC).", "r²SCAN relaxation of the superlattice in VASP (128 atoms): 2,887 s on 60 vCPUs (Intel Xeon)."]}